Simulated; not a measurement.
{"formula": "CrCl3", "space_group": "C2/m", "property": "lattice thermal conductivity", "of": {"temperature_K": 600}, "method": {"name": "the phonons' Boltzmann equation with three-phonon, four-phonon and isotope scattering but none by spins, and wave-like tunnelling between branches, on forces from r²SCAN+U+rVV10", "program": "The DFT code, phono3py 4.13 and FourPhonon 1.3, with our own scripts for the force constants", "known_error": "In our test of r²SCAN+rVV10 near 300 K on 14 crystals of layers or chains, and none of molecules, it was typically a factor of 1.4 from the measured value, and mostly too high. None of those was a metal or a magnet, or held hydrogen."}, "notes": ["The conductivity is a mean over directions, for the perfect lattice as it is at 0 K, whether or not that survives to this temperature.", "The force constants were fitted to the forces in 178 randomly displaced supercells, with Born charges found by perturbation theory with PBEsol+U, on the crystal as relaxed in that, with a U of 2.8 eV on Cr.", "Across weak bonds the value is the least sure: in three layered crystals, other random supercells moved it by 11 to 24%, and the ratio of the best direction to the worst by up to 37%.", "The forces are those of the ferromagnetic state that was calculated, at 0 K. Heat that the spins carry is left out, and so is their scattering of phonons. That scattering would lower the lattice's part, above all where the spins are disordered. In our test at 300 K, MnF₂, MnO and MnTe, and NiO and Fe₂O₃ with a U, came out at 0.7 to 1.4 times their measured conductivities, but Cr₂O₃ at 3.4 times.", "The strongest bonds set the cubic forces' share, which says little of a loosely held atom.", "The carriers' medians are weighted by the heat that each mode carries, and that of the free path needn't be the product of the other two. These medians follow whichever modes still carry the heat, so more scattering can raise them.", "The carriers' speed along a direction is only its part that way, and the figures that name no direction are of the mean.", "Branches are counted from the lowest at each wavevector.", "The phonons' mesh has 1,210 wavevectors, and a listed mode's share of the heat is that of all its equivalent wavevectors together. The modes nearest Γ also stand for the longer waves that the mesh misses, so their shares, and those of the lowest frequencies, depend on the mesh.", "Tunnelling between branches is in the conductivity, and is left out of the shares of the heat and of the medians.", "An element's sites are numbered in the order in which the structure lists them.", "The heat capacity and the diffusivity too are the vibrations' alone.", "Wavevectors q are in the reciprocal axes of the conventional cell.", "The remaining notes are on the crystal's structure and ground state.", "In our tests on five chlorides and bromides, the gap in r²SCAN with a U was up to 1.5 eV too narrow.", "r²SCAN+U+rVV10 can choose the wrong magnetic order, or give one to a crystal that really has none."], "caution": "The crystal's structure or ground state is in some doubt; see the notes after the results.", "structure": {"cell": {"a": 5.976, "b": 10.345, "c": 6.086, "beta": 108.55}, "sites": [["Cr", "4g", 0, 0.1666, 0], ["Cl", "4i", 0.2211, 0, 0.2331], ["Cl", "8j", 0.251, 0.3236, 0.2307]], "relaxed_in": "r²SCAN+U+rVV10 (U = 1 eV on Cr)", "starting_structure": "a calculated one from the Materials Project"}, "values": {"conductivity_W_per_m_K": 3.8, "conductivity_by_axis_W_per_m_K": {"a": 5.5, "b": 5.2, "c": 1.2}, "principal_conductivities_W_per_m_K": [0.67, 5.2, 5.5], "isotopically_pure_conductivity_W_per_m_K": 3.8, "conductivity_in_100_nm_grains_W_per_m_K": 3.0, "conductivity_by_axis_within_one_100_nm_grain_W_per_m_K": {"a": 4.4, "b": 4.2, "c": 0.95}, "frequency_below_which_heat_is_carried_in_100_nm_grains_cm-1": {"50%": 71, "90%": 164}, "percent_of_heat_by_the_lowest_three_branches_in_100_nm_grains": 69, "lattice_thermal_diffusivity_mm2_per_s": 2.1, "isochoric_heat_capacity_MJ_per_m3_K": 1.81, "heat_carriers": {"median_free_path_nm": 15, "median_speed_km_per_s": 2.7, "median_lifetime_ps": 4.7, "percent_of_heat_capacity_that_carries_half_the_heat": 2.8}, "heat_carriers_along_the_best_direction": {"median_speed_km_per_s": 2.4, "median_lifetime_ps": 4.5, "percent_of_heat_capacity_that_carries_half_the_heat": 1.9}, "heat_carriers_along_the_worst_direction": {"median_speed_km_per_s": 1.5, "median_lifetime_ps": 7.7, "percent_of_heat_capacity_that_carries_half_the_heat": 0.37}, "frequency_below_which_heat_is_carried_cm-1": {"50%": 64, "90%": 157}, "percent_of_heat_by_frequency_cm-1": {"0 to 20": 5, "20 to 40": 21, "40 to 60": 19, "60 to 80": 16, "80 to 100": 11, "100 to 120": 6, "120 to 140": 6, "140 to 160": 6, "160 to 180": 4, "over 180": 5}, "percent_of_heat_by_branch": {"1": 15, "2": 23, "3": 36, "4": 4, "5": 2, "6": 5, "7 to 24": 15}, "modes_that_carry_the_most_heat": [{"branch": 3, "at": "q = (1/11, 0, 0)", "equivalent_wavevectors": 2, "frequency_cm-1": 26, "speed_km_per_s": 4.9, "lifetime_ps": 41, "percent_of_heat": 1.9}, {"branch": 3, "at": "q = (0, 1/5, 1/11)", "equivalent_wavevectors": 4, "frequency_cm-1": 34, "speed_km_per_s": 4.8, "lifetime_ps": 21, "percent_of_heat": 1.8}, {"branch": 3, "at": "q = (1/11, 0, −1/11)", "equivalent_wavevectors": 2, "frequency_cm-1": 26, "speed_km_per_s": 4.8, "lifetime_ps": 40, "percent_of_heat": 1.8}, {"branch": 3, "at": "q = (0, 1/5, 0)", "equivalent_wavevectors": 2, "frequency_cm-1": 32, "speed_km_per_s": 5.0, "lifetime_ps": 26, "percent_of_heat": 1.7}, {"branch": 3, "at": "q = (1/11, 1/5, 0)", "equivalent_wavevectors": 4, "frequency_cm-1": 40, "speed_km_per_s": 4.7, "lifetime_ps": 13, "percent_of_heat": 1.1}, {"branch": 3, "at": "q = (1/11, 1/5, −1/11)", "equivalent_wavevectors": 4, "frequency_cm-1": 41, "speed_km_per_s": 4.7, "lifetime_ps": 13, "percent_of_heat": 1.0}, {"branch": 2, "at": "q = (1/11, 1/5, −1/11)", "equivalent_wavevectors": 4, "frequency_cm-1": 25, "speed_km_per_s": 2.9, "lifetime_ps": 32, "percent_of_heat": 1.0}, {"branch": 2, "at": "q = (0, 1/5, 0)", "equivalent_wavevectors": 2, "frequency_cm-1": 19, "speed_km_per_s": 2.8, "lifetime_ps": 48, "percent_of_heat": 1.0}], "heat_capacity_weighted_anharmonic_linewidth_percent_of_frequency": 2.0, "cubic_forces_at_classical_thermal_displacements_percent_of_harmonic": 23, "four_phonon_percent_of_heat_carrying_phonons_scattering": 14, "tunnelling_percent_of_conductivity": 5}, "ground_state": {"method": "r²SCAN+U+rVV10", "program": "dft", "energy_above_hull_meV_per_atom": 0, "magnetic_order": "ferromagnetic", "kind_of_order_is_decided_in_this_method": false}, "notes_on_the_results": {"notes": ["The direction of the lowest principal value lies along the normal to a and b.", "The conductivity would be 19% higher without four-phonon scattering, and 7% lower in the relaxation-time approximation.", "Our own correction for the longest sound waves, which phono3py's mesh samples poorly, gives 7% of the conductivity.", "The grains' walls are taken to scatter every phonon. The conductivity in grains includes 0.19 W/(m K) of tunnelling, which was calculated again with the walls' scattering added to the modes' widths. The values by axis within one grain include tunnelling.", "Tunnelling isn't calculated again for the mean values without four-phonon scattering and with one isotope of each element, but is held at 0.19 W/(m K).", "By the fitted force constants, the lowest optical mode at Γ is 115 cm⁻¹, with 100% of its kinetic energy on Cl (98% on Cl2); and the lowest mode of the waves that double the cell, at q = (0, 0, 1/2), is 26 cm⁻¹, moving the atoms mostly along a, with 67% of its kinetic energy on Cl (44% on Cl2 and 23% on Cl1) and 33% on Cr. Under 40 cm⁻¹ the fit can be off by tens of cm⁻¹, and can hide a weak instability. A mode can be low because its atoms are heavy, so these shares needn't show which atom is held most loosely.", "A separate calculation of its harmonic spectrum, by frozen waves, found no imaginary mode at its own wavevectors.", "The remaining notes are on the crystal's structure and ground state.", "The magnetic order is undecided, since the lowest states are too close to rank with confidence.", "The gap depends on the order: in r²SCAN+U+rVV10 and on the same k-points, another state, with opposed spins and no net moment, has a gap that is 0.20 eV wider."]}, "run_times": {"this_property": ["Drawing of randomly displaced supercells: 1 s on 4 vCPUs (AMD EPYC).", "r²SCAN+U+rVV10 single point, 154 runs (spin-polarised): from 5 s (32 atoms, 4 k-points) to 18 s (40 atoms, 2×2×2 k-mesh) on 16 vCPUs (AMD EPYC), summing to 24 min.", "r²SCAN+U+rVV10 single point, 28 runs (spin-polarised): from 14 s (24 atoms, 4 k-points) to 20 s (40 atoms, 2 k-points) on 4 vCPUs (AMD EPYC), summing to 7.4 min.", "PBEsol+U single point (8 atoms, 60 k-points, spin-polarised): 9 s on 4 vCPUs (AMD EPYC).", "PBEsol+U relaxation, 2 runs (8 atoms, 60 k-points, spin-polarised): 11 s (2 steps) and 17 s (8 steps) on 4 vCPUs (AMD EPYC).", "PBEsol+U relaxation (8 atoms, 192 k-points, spin-polarised, 2 steps): 10 s on 16 vCPUs (AMD EPYC).", "PBEsol+U single point with band energies, 2 runs (8 atoms, 192 k-points, spin-polarised): 11 s (bands at 119 k-points) and 16 s (bands at 75 k-points) on 16 vCPUs (AMD EPYC).", "PBEsol+U single point with band energies (8 atoms, 192 k-points, bands at 17 k-points, spin-polarised): 17 s on 4 vCPUs (AMD EPYC).", "PBEsol+U DFPT permittivity and Born charges with their ground state (8 atoms, 84 k-points, further k-points of its own for the field's response, spin-polarised): 28 s on 16 vCPUs (AMD EPYC).", "phono3py and FourPhonon, phonon Boltzmann transport with three-phonon scattering and randomly sampled four-phonon processes, after a fit of force constants to given forces (8 atoms, 1,210 three-phonon q-points): 7.5 min on 16 vCPUs (AMD EPYC).", "Together these used 9.2 vCPU-hours."]}}